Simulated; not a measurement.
{"material": "amorphous Si₇₂B₁₁Al₁₀La₇ oxynitride with 38% N", "nominal_atomic_percent": {"Al": 3.9, "B": 4.29, "La": 2.73, "N": 23.17, "O": 37.81, "Si": 28.09}, "how_its_cells_were_made": "The learned potential PET-MAD-S 1.6 cooled 6 melts of about 100 atoms (starting temperature 3900 to 4300 K) at 110 to 120 K/ps, with its pressure corrected to DFT's, to 45% of their starting temperature, and then to 300 K in a few ps. VASP, in r²SCAN+rVV10 without spin, then relaxed each glass's atoms and volume at 0 K. Springs kept the hot anions from pairing. So fast a quench leaves more disorder than a real glass has, and the composition may really crystallise or unmix.", "caution": "Some of these results are doubtful; see the notes after them.", "cell": "Number 4 of 6. One cell's values scatter about the glass's.", "atoms_in_the_cell": {"Al": 4, "B": 4, "La": 3, "N": 23, "O": 36, "Si": 27}, "structure": {"method": "A learned potential's quench, last relaxed in r²SCAN+rVV10 by our DFT code.", "cubic_cell_side_angstrom": 10.865, "positions_angstrom": {"Al": [[3.46, 7.97, 8.22], [2.34, 0.15, 0.98], [2.4, 7.67, 5.78], [9.13, 5.2, 4.61]], "B": [[7.62, 8.56, 9.34], [8.98, 8.95, 2.94], [10.76, 4.0, 6.82], [9.46, 6.15, 6.9]], "La": [[1.05, 5.86, 1.89], [1.25, 2.82, 9.78], [4.58, 9.06, 3.43]], "N": [[9.44, 2.94, 9.3], [10.29, 6.31, 3.73], [0.23, 0.68, 4.28], [7.94, 4.0, 0.95], [8.72, 7.98, 10.06], [6.64, 8.86, 10.39], [8.26, 8.85, 1.9], [3.26, 4.19, 0.41], [3.94, 8.12, 9.91], [1.52, 0.47, 6.69], [1.18, 1.49, 1.68], [9.72, 9.1, 4.08], [3.52, 4.54, 8.58], [6.22, 8.22, 5.25], [5.28, 10.81, 9.25], [9.74, 4.86, 6.35], [1.95, 6.93, 7.66], [10.06, 6.76, 8.07], [3.04, 4.39, 3.21], [10.74, 3.76, 0.62], [8.82, 7.11, 5.93], [2.91, 4.37, 6.19], [7.35, 9.03, 7.96]], "O": [[10.65, 0.72, 8.79], [5.24, 2.92, 6.71], [1.78, 9.47, 0.39], [2.75, 10.79, 2.76], [7.15, 1.97, 2.41], [2.47, 6.5, 4.56], [4.3, 9.65, 0.89], [5.54, 4.66, 1.95], [5.02, 2.67, 9.82], [8.01, 4.24, 3.75], [3.35, 1.97, 8.09], [6.64, 0.68, 7.01], [2.96, 7.4, 1.66], [6.55, 6.53, 7.08], [4.93, 5.66, 4.89], [8.92, 5.43, 9.99], [6.11, 1.75, 4.67], [0.28, 6.7, 10.69], [9.82, 10.59, 6.41], [5.76, 5.08, 10.27], [3.2, 9.6, 7.74], [2.82, 9.3, 5.23], [9.77, 1.15, 0.35], [0.84, 4.4, 7.85], [0.47, 9.21, 8.14], [7.06, 6.63, 1.11], [3.01, 1.02, 10.44], [0.5, 7.91, 5.87], [9.62, 2.56, 2.67], [0.18, 2.8, 6.2], [4.23, 0.49, 5.95], [8.02, 0.46, 9.25], [8.33, 0.46, 4.3], [4.07, 7.31, 6.66], [6.07, 10.52, 3.08], [2.23, 1.98, 4.46]], "Si": [[1.61, 1.0, 3.25], [2.97, 10.45, 6.42], [6.82, 10.68, 8.36], [4.23, 1.31, 9.4], [3.37, 5.13, 4.67], [9.32, 1.33, 9.63], [7.7, 8.03, 0.59], [6.64, 5.1, 0.78], [9.73, 10.7, 4.76], [6.93, 0.88, 3.58], [0.17, 10.67, 7.52], [10.54, 2.21, 1.39], [3.04, 8.47, 0.47], [10.08, 7.57, 4.79], [4.41, 4.2, 10.04], [9.83, 6.73, 9.78], [0.43, 7.72, 7.56], [5.55, 1.43, 6.1], [3.83, 3.38, 7.3], [1.02, 1.61, 5.5], [7.34, 7.94, 6.54], [3.96, 4.36, 1.89], [2.26, 5.23, 7.58], [9.23, 3.98, 10.61], [5.45, 6.83, 5.89], [8.14, 3.24, 2.48], [5.07, 9.4, 10.28]]}}, "density": {"method": "The volume that VASP's r²SCAN+rVV10 gave after the learned potential's quench.", "known_error": "It was 4% from the measured density (root mean square) in 45 oxide glasses and dense films.", "g_per_cm3": 2.88}, "thermal_conductivity": {"method": "Calculated by the harmonic theory of Allen and Feldman, in r²SCAN+rVV10 without spin, by our plane-wave PAW DFT code. That relaxed the cell's atoms again at its volume, to 0.003 eV/Å, and found its force constants by perturbation theory, at 500 eV and Γ. They were interpolated to 4×4×4 wavevectors, with the long-ranged forces of the Born charges. A mode's diffusivity sums its couplings to the others by the heat flux, and we gave that sum's delta function a Gaussian's standard deviation of 1.6 meV, which is four spacings of the lower half of the modes. The modes have Bose–Einstein statistics, and the structure is frozen at every temperature. Anharmonicity, the long free paths of sound waves, any electrons' heat and a film's interfaces are left out.", "known_error": "It usually reads low, and it failed its check on films. For about 55 bulk oxide glasses at room temperature, it gave a median 0.8 of the measured value, and 0.65 to 1.1 for eight in ten. About a quarter of those were measured as diffusivities, which we multiplied by our own heat capacities. For 19 oxide and nitride films the median was 0.8 too, but that range was 0.5 to 1.6, and it predicted the changes between one laboratory's films no better than assuming none. In–Zn and In–Ga–Zn oxides read 0.45 to 0.75, and no oxide of Hf or Zr could be checked. Other temperatures are nearly unchecked, and the cold values can be much lower still, as Si₃N₄'s was at 100 K.", "at_300_k_w_per_m_k": 0.889, "along_x_y_and_z_at_300_k_w_per_m_k": [0.841, 0.911, 0.916], "by_temperature_w_per_m_k": {"100 K": 0.398, "150 K": 0.581, "200 K": 0.715, "250 K": 0.814, "300 K": 0.889, "400 K": 0.993, "500 K": 1.06, "600 K": 1.1}}, "dielectric_response": {"method": "Perturbation theory in r²SCAN+rVV10 by our DFT code, on a shifted 2×2×2 mesh, with the ions' part from the harmonic modes at Γ. One soft mode can dominate that part in a cell.", "known_error": "These weren't themselves checked against measurements. In 356 oxide cells both constants were a median 2% above those of a method in VASP, whose static constant erred by about 25% against measured oxides. That one was 1.6 to 1.8 times too high for five of nine films with much La or Zr, and only 0.4 to 0.6 of the four highest measured constants, those of Nb₂O₅, SrTa₂O₆, LaLuO₃ and a bismuth borate.", "electronic_dielectric_constant": 2.98, "static_dielectric_constant": 7.18, "mean_born_charges_e": {"Al": 2.63, "B": 1.97, "La": 3.85, "N": -2.14, "O": -1.83, "Si": 3.15}}, "notes_on_the_results": {"caution": ["In this cell, as last relaxed in r²SCAN+rVV10 by our DFT code, boron has only two neighbours within 2 Å at 1 of 4 sites. The learned potential's fast quench often leaves such atoms, which a real glass needn't have. In r²SCAN+rVV10, cells with them typically have a harmonic mode at 1,800 to 2,100 cm⁻¹, which cells without them lack."]}, "run_times": ["r²SCAN+rVV10 relaxation, perturbation theory with a field and Allen–Feldman sums in our DFT code (97 atoms): 476 s on 16 vCPUs (AMD EPYC)."]}